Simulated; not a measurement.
{"formula": "BaBi2O4", "space_group": "C2/m", "property": "infrared spectrum", "method": {"name": "r²SCAN+rVV10, from the harmonic vibrations at Γ and the Born charges, with the response to a field in r²SCAN", "program": "dft", "known_error": "In our tests of r²SCAN on 200 measured infrared and Raman lines of 41 crystals, half of the frequencies were within 1.6% and nine in ten within 7%, soft ones worst, but no intensity was compared with a measurement."}, "notes": ["By symmetry, the optical modes are 14Ag + 7Bg, seen in Raman spectra alone; and 6Au + 12Bu, seen in infrared spectra alone.", "The lines are at their harmonic, transverse frequencies. Stability away from Γ wasn't calculated. Only some are described one by one, mostly the strongest. Intensities are areas, averaged over directions and for a mole of the formula as it's written. A relative one has the largest as 100, and is null where symmetry forbids the line. Brackets give the direction of the field that is absorbed. Only the main shares of the kinetic energy are given. A line with no motion named may still stretch bonds.", "The values leave out spin–orbit coupling.", "The remaining notes are on the crystal's structure and ground state.", "Without spin–orbit coupling, a wide gap in r²SCAN+rVV10 of an oxide of Bi is typically within about 10% of the measured edge of absorption.", "With spin–orbit coupling a gap in r²SCAN+rVV10 is usually too narrow, so it needn't be nearer the real one than the gap without."], "caution": "The crystal's structure or ground state is in some doubt; see the notes after the results.", "values": {"infrared_active_lines": 18, "strongest_line_cm-1": 187, "its_intensity_km_per_mol": 2796, "total_intensity_km_per_mol": 5676, "highest_polar_longitudinal_frequency_cm-1": 673, "lines": [{"frequency_cm-1": 38, "symmetry": "Ag", "relative_intensity": null, "raman_active": true, "kinetic_energy": "Bi 88%"}, {"frequency_cm-1": 187, "symmetry": "Au (∥ b)", "relative_intensity": 100, "raman_active": false, "kinetic_energy": "O 90%", "motion": "stretches Bi–O"}, {"frequency_cm-1": 209, "symmetry": "Bu (⊥ b)", "relative_intensity": 11, "raman_active": false, "kinetic_energy": "O 82%"}, {"frequency_cm-1": 223, "symmetry": "Bu (⊥ b)", "relative_intensity": 5, "raman_active": false, "kinetic_energy": "O 84%"}, {"frequency_cm-1": 324, "symmetry": "Bu (⊥ b)", "relative_intensity": 7, "raman_active": false, "kinetic_energy": "O 93%"}, {"frequency_cm-1": 464, "symmetry": "Bu (⊥ b)", "relative_intensity": 19, "raman_active": false, "kinetic_energy": "O 95%", "motion": "stretches Bi–O"}, {"frequency_cm-1": 493, "symmetry": "Bu (⊥ b)", "relative_intensity": 13, "raman_active": false, "kinetic_energy": "O 96%", "motion": "stretches Bi–O"}, {"frequency_cm-1": 584, "symmetry": "Bu (⊥ b)", "relative_intensity": 33, "raman_active": false, "kinetic_energy": "O 95%", "motion": "stretches Bi–O"}, {"frequency_cm-1": 613, "symmetry": "Bu (⊥ b)", "relative_intensity": 5, "raman_active": false, "kinetic_energy": "O 94%", "motion": "stretches Bi–O"}, {"frequency_cm-1": 662, "symmetry": "Ag", "relative_intensity": null, "raman_active": true, "kinetic_energy": "O 94%", "motion": "stretches Bi–O"}], "all_absorbing_lines_cm-1": [61, 74, 83, 99, 117, 139, 176, 187, 209, 223, 252, 304, 324, 464, 488, 493, 584, 613], "their_relative_intensities": [0, 1, 0, 1, 4, 0, 0, 100, 11, 5, 2, 1, 7, 19, 0, 13, 33, 5]}, "structure": {"cell": {"a": 19.615, "b": 4.425, "c": 6.076, "beta": 91.65}, "sites": [["Ba", "4i", 0.232, 0, 0.2672], ["Bi", "4i", 0.0993, 0, 0.8142], ["Bi", "4i", 0.4296, 0, 0.736], ["O", "4i", 0.0843, 0, 0.165], ["O", "4i", 0.2022, 0, 0.8403], ["O", "4i", 0.3367, 0, 0.5785], ["O", "4i", 0.4033, 0, 0.0739]], "relaxed_in": "r²SCAN+rVV10", "starting_structure": "a calculated one, made by putting other elements into a structure from the Materials Project or the Crystallography Open Database and relaxing it with the learned potential PET-OMat"}, "ground_state": {"method": "r²SCAN+rVV10", "program": "dft", "energy_above_hull_meV_per_atom": 0, "magnetic_order": "none"}, "notes_on_the_results": {"notes": ["The Born charges, as means over directions and each element's atoms, are 2.85 for Ba, 3.46 for Bi and −2.44 for O.", "The remaining notes are on the crystal's structure and ground state.", "The crystal's relaxation moved far from the starting structure."]}, "run_times": {"this_property": ["r²SCAN+rVV10 finite-difference Γ-point phonons with their ground state (14 atoms, 36 k-points): 18 min on 16 vCPUs (Intel Xeon).", "r²SCAN DFPT permittivity and Born charges with their ground state (14 atoms, 36 k-points, 240-point k-mesh for the field's response in a reduced basis): 5.7 min on 16 vCPUs (Intel Xeon).", "Together these used 6.3 vCPU-hours."]}}